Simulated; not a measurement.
{"formula": "La8SnBi5", "space_group": "I-4", "property": "magnetic ground state among collinear orders", "method": {"name": "r²SCAN+rVV10", "program": "dft", "known_error": "On metals with no moment on V to Ni or in an f shell in our tests, it told rightly whether a magnet has a net moment or is an antiferromagnet in 4 of 7, gave moments to 7 of 18 that have no magnetic order, and made weak magnets' moments several times too large. Its competing phases and elements may have used any of our builds. Put on one zero, their energies agreed within 0.13 meV per atom in nine of ten, but about one magnetic run in fifty ended in another state."}, "notes": ["The moments are spins alone, and a site's is that within a sphere whose radius is about 0.4 of its atom's shortest bond.", "A label such as La1 counts that element's sites, in the structure's order.", "The values with spin–orbit coupling rest on a further run, with no atom moved and the spins started along c. All the others leave it out.", "The polarisation is averaged over about 0.1 eV."], "caution": "Some of these results are doubtful; see the notes after them.", "structure": {"cell": {"a": 9.84, "c": 9.865}, "sites": [["La", "8g", 0.0693, 0.178, 0.3015], ["La", "8g", 0.0704, 0.3155, 0.9465], ["Sn", "2a", 0, 0, 0], ["Bi", "2c", 0, 0.5, 0.25], ["Bi", "8g", 0.1234, 0.2509, 0.6237]], "relaxed_in": "r²SCAN+rVV10", "starting_structure": "a calculated one from the Alexandria database"}, "values": {"magnetic_order": "ferromagnetic", "kind_of_order_is_decided_in_this_method": true, "net_moment_μB_per_formula_unit": 4.61, "magnetisation_T": 0.11, "site_moments_μB": {"La1": 0.26, "La2": 0.23, "Sn": -0.05}, "spin_polarisation_at_fermi_level_percent": 41, "with_spin_orbit": {"sizes_of_spin_moments_μB": {"La": 0.25}, "net_spin_moment_μB_per_formula_unit": 4.59}, "without_it_on_the_same_k_points": {"sizes_of_spin_moments_μB": {"La": 0.24}, "net_spin_moment_μB_per_formula_unit": 4.52}, "list_of_orders": [{"order": "parallel spins", "energy_meV_per_magnetic_atom": 0}, {"order": "no moments", "energy_meV_per_magnetic_atom": 12.0}]}, "ground_state": {"method": "r²SCAN+rVV10", "program": "dft", "energy_above_hull_meV_per_atom": 11}, "notes_on_the_results": {"notes": ["By their coarse meshes of k-points, the list's energies can be several meV off.", "DFT often gives a metal weak moments that the real one lacks, so this one's may not be real.", "This is the lowest state found from seven collinear starts. The list's distances and energies, per La, are from rougher runs with fewer k-points, on the structure relaxed from parallel spins. With the two compared states relaxed and with the full k-points, the best other state lies 9.6 meV per La higher.", "It isn't a half-metal: the minority spin has a gap of 0.47 eV, but the Fermi level lies 0.22 eV above it."]}}